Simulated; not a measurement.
{"formula": "C16H20O2", "space_group": "P-1", "property": "relaxed structure and formation energy", "method": {"name": "r²SCAN+rVV10", "program": "dft", "known_error": "On molecular and organic crystals with hydrogen in our tests, none with a Hubbard U, it put 14 formation energies 0.1 eV per atom below their measured enthalpies, and made volumes 5% too small, on average. Its competing phases and elements may have used any of our builds. Put on one zero, their energies agreed within 0.13 meV per atom in nine of ten, but about one magnetic run in fifty ended in another state."}, "notes": ["A learned potential took the relaxation's first steps, and DFT finished it. No distortion of lower symmetry was looked for, except any that an order of spins or orbitals brings, so the crystal may be unstable against one.", "The hull is built from a list of measured and predicted phases of these elements, in the same method. Most of those were relaxed by a learned potential and then loosely by DFT, which in a few left the potential's cell as it was.", "The formation energy leaves out zero-point energy, which matters with so much hydrogen.", "The cohesive energy is relative to free atoms, and not to free molecules.", "An organic compound can lie far above the hull and still keep, since its bonds change only over high barriers.", "The groups are judged by their atoms' distances, and leave out bonds to metals.", "A label such as C1 counts that element's sites, in the structure's order.", "The formation energy is relative to graphite, H₂ molecules and O₂ molecules.", "Our list of phases has no other structure of this formula, so none was compared.", "In a crystal of molecules, the gap in r²SCAN+rVV10 was typically 35 to 45% narrower than by G₀W₀ in our tests."], "structure": {"cell": {"a": 6.341, "b": 7.364, "c": 7.364, "alpha": 71.6, "beta": 88.06, "gamma": 72.61}, "sites": [["C", "2i", 0.0184, 0.4302, 0.2793], ["C", "2i", 0.0263, 0.9488, 0.2652], ["C", "2i", 0.0664, 0.9777, 0.9253], ["C", "2i", 0.2452, 0.8371, 0.3056], ["C", "2i", 0.2649, 0.3176, 0.3187], ["C", "2i", 0.2925, 0.8582, 0.9738], ["C", "2i", 0.364, 0.2945, 0.1351], ["C", "2i", 0.3808, 0.7911, 0.1608], ["H", "2i", 0.0079, 0.416, 0.8159], ["H", "2i", 0.0613, 0.5629, 0.5887], ["H", "2i", 0.0646, 0.6446, 0.7886], ["H", "2i", 0.0772, 0.0175, 0.6228], ["H", "2i", 0.2795, 0.2148, 0.0744], ["H", "2i", 0.2935, 0.1687, 0.425], ["H", "2i", 0.3167, 0.7832, 0.4517], ["H", "2i", 0.3483, 0.4001, 0.3762], ["H", "2i", 0.3475, 0.4419, 0.0289], ["H", "2i", 0.4471, 0.2966, 0.802], ["O", "2i", 0.4065, 0.8185, 0.8249]], "relaxed_in": "r²SCAN+rVV10", "before_relaxation": {"source": "a measured one from the Crystallography Open Database", "space_group": "P-1", "cell": {"a": 6.436, "b": 7.537, "c": 7.554, "alpha": 71.51, "beta": 87.58, "gamma": 71.47}, "sites": [["C", "2i", 0.0236, 0.4268, 0.2806], ["C", "2i", 0.0258, 0.9489, 0.2592], ["C", "2i", 0.0661, 0.9777, 0.927], ["C", "2i", 0.2417, 0.8376, 0.2979], ["C", "2i", 0.2684, 0.3133, 0.3155], ["C", "2i", 0.291, 0.8581, 0.9753], ["C", "2i", 0.3648, 0.2926, 0.1348], ["C", "2i", 0.3777, 0.7911, 0.1565], ["H", "2i", 0.005, 0.435, 0.804], ["H", "2i", 0.043, 0.571, 0.602], ["H", "2i", 0.049, 0.639, 0.78], ["H", "2i", 0.063, 0.024, 0.647], ["H", "2i", 0.293, 0.223, 0.076], ["H", "2i", 0.295, 0.18, 0.408], ["H", "2i", 0.307, 0.79, 0.423], ["H", "2i", 0.344, 0.384, 0.367], ["H", "2i", 0.348, 0.427, 0.039], ["H", "2i", 0.474, 0.285, 0.811], ["O", "2i", 0.4054, 0.8194, 0.8272]]}}, "values": {"formation_energy_eV_per_atom": -0.171, "energy_above_hull_meV_per_atom": 133, "cohesive_energy_eV_per_atom": 4.8, "band_gap_eV": 3.08, "gap_is_direct": false, "least_direct_gap_eV": 3.14, "density_g_per_cm3": 1.31, "volume_Å3_per_atom": 8.18, "magnetic_order": "none", "covalent_groups_of_non_metals_per_formula_unit": {"C16H20O2": 1}, "dimensions_of_bonding": 0, "is_polar": false, "nearest_neighbours_Å": {"C–H": 1.08, "C–O": 1.35, "C–C": 1.37}, "neighbours": {"C1": "3 H at 1.09 Å and 1 C at 1.52 Å", "C2, C4 and C8": "1 H at 1.08 Å and 2 C at 1.37 to 1.41 Å (C–C–C 120 to 121°)", "C3": "3 C (1 at 1.41, 1 at 1.42 and 1 at 1.43 Å)", "C5": "2 H at 1.09 Å (107° apart) and 2 C at 1.51 and 1.52 Å (C–C–C 110°)", "C6": "1 O at 1.35 Å and 2 C at 1.38 and 1.43 Å", "C7": "2 H at 1.10 Å (108° apart), 1 O at 1.43 Å and 1 C at 1.51 Å (O–C–C 109°)", "H1, H2, H3, H4, H5, H6, H7, H8, H9 and H10": "1 C at 1.08 to 1.10 Å", "O": "2 C at 1.35 and 1.43 Å (117° apart)"}, "lowest_mixture_of_other_formulas": [{"formula": "CH4", "space_group": "I-43m", "share_of_atoms": 0.526, "formation_energy_eV_per_atom": -0.258, "structure_is_from": "the Materials Project"}, {"formula": "C", "share_of_atoms": 0.316}, {"formula": "H2O", "space_group": "R-3", "share_of_atoms": 0.158, "formation_energy_eV_per_atom": -1.067, "structure_is_from": "the Materials Project"}], "energy_above_that_mixture_meV_per_atom": 133}, "measured": ["Measured at 100 K: a = 6.436 Å, b = 7.537 Å, c = 7.554 Å, α = 71.51°, β = 87.58° and γ = 71.47° (Journal of Organic Chemistry, 2010; COD 4025805). The relaxed volume is 5.5% smaller. In the measured cell, the relaxed fractional coordinates put every atom but H within 0.07 Å of its measured place, and every H within 0.22 Å. A measured place of H is often rough, above all where it was found with X-rays, which hardly see H and put it too near the atom that it is bonded to.", "Measured: volume 8.65 Å³/atom (100 K, diffraction)."], "notes_on_the_results": {"notes": ["Its volume ends 6% smaller than in the measured structure from which it began. The calculation leaves out thermal and zero-point expansion.", "The strongest bonds, judged by their lengths, form separate C₁₆H₂₀O₂ groups, and the shortest contact between those is H–H at 2.10 Å. Between atoms other than H it is C–C at 3.50 Å.", "No moments survive from a start with parallel spins.", "The band gap is indirect, from the zone-boundary point k = (0, 0, 0.5) to a point near k = (0.04, 0.44, 0.17). The least direct gap lies at the zone-boundary point k = (0, 0, 0.5). Here k is in the reciprocal axes of the conventional cell."]}, "run_times": {"relaxation_and_ground_state": ["The learned potential PET-MAD, first guess at the structure, which DFT may not use (38 atoms): 26 s on 4 vCPUs (AMD EPYC).", "r²SCAN+rVV10 single point (38 atoms, 36 k-points, spin-polarised): 14 s on 16 vCPUs (AMD EPYC).", "r²SCAN+rVV10 relaxation, 3 runs (38 atoms): from 6 s (36 k-points, 2 steps) to 22 s (36 k-points, 15 steps) on 16 vCPUs (AMD EPYC), summing to 42 s.", "r²SCAN+rVV10 single point with band energies, 2 runs (38 atoms, 36 k-points): 9 s (bands at 47 k-points) and 10 s (bands at 150 k-points) on 16 vCPUs (AMD EPYC).", "Together these used 22 vCPU-minutes."]}}